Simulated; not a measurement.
{"formula": "ZnIn2SnO6", "space_group": "R3", "property": "Pockels effect", "method": {"name": "r²SCAN perturbation theory for χ⁽²⁾, the Raman tensors, the Born charges and the vibrations at Γ, in a clamped cell at 0 K and at low optical frequency", "program": "The DFT code, with our own scripts for combining those by Veithen, Gonze and Ghosez's formula", "known_error": "In our tests on ten bulk crystals with gaps over 1.5 eV in r²SCAN, a main entry was typically 16% from the measured one and 0.6 to 1.3 times it, but three or four times off against films of AlN and GaN, and other entries were rougher."}, "notes": ["r is in Voigt's notation, with x along a and z along c. Symmetry gives the entries that aren't listed, and all change sign in the inverted crystal.", "Each largest value is over all polarisations of the light and directions of the field. The field's sense, which isn't given, is the one that makes r positive, and its parts' signs follow that.", "A field E changes the refractive index n by −n³rE/2.", "r²SCAN can make the gap of an oxide of Zn far too narrow and the electrons' response too large, as in our tests it made ZnO's d₃₃ three times what Zu et al. (arXiv:2304.14532) measured.", "Where a cation has a lone pair, as Pb, Bi and Sn can, r²SCAN can greatly overstate the polar distortion, as it did in PbTiO₃ and Sn₂P₂S₆.", "The values leave out spin–orbit coupling.", "The remaining notes are on the crystal's structure and ground state.", "The gap of an oxide of Zn, Cd, In or tetravalent Sn in r²SCAN is often half the real one."], "values": {"largest_r_pm_per_V": 2.16, "largest_n3r_pm_per_V": 20.0, "largest_n3r_over_the_permittivity_along_the_field_pm_per_V": 1.29, "of_the_largest_r": {"light_polarised": "at θ = 70° from z and φ = −12° from x", "field": "at θ = 23° from z and φ = 7° from x", "electrons_part_pm_per_V": 0.31, "ions_part_pm_per_V": 1.84, "clamped_permittivity_along_the_field": 16.3, "vibrations_that_give_most": [{"frequency_cm-1": 212, "part_pm_per_V": 1.25, "kinetic_energy": "55% on In and 32% on O"}, {"frequency_cm-1": 113, "part_pm_per_V": 0.8, "kinetic_energy": "50% on Zn, 33% on In and 12% on Sn"}, {"frequency_cm-1": 475, "part_pm_per_V": -0.49, "kinetic_energy": "97% on O"}]}, "of_the_largest_n3r_over_the_permittivity": {"light_polarised": "at θ = 70° from z and φ = −13° from x", "field": "at θ = 44° from z and φ = 8° from x", "refractive_index": 2.1, "r_pm_per_V": 2.01, "electrons_part_pm_per_V": 0.43, "ions_part_pm_per_V": 1.58, "clamped_permittivity_along_the_field": 14.4, "vibrations_that_give_most": [{"frequency_cm-1": 212, "part_pm_per_V": 0.98, "kinetic_energy": "55% on In and 32% on O"}, {"frequency_cm-1": 113, "part_pm_per_V": 0.62, "kinetic_energy": "50% on Zn, 33% on In and 12% on Sn"}]}, "r_pm_per_V": {"r13": -2.01, "r33": -1.86, "r11": -0.6, "r51": -0.4, "r22": -0.19, "r41": 0.14}, "electrons_parts_pm_per_V": {"r13": -0.18, "r33": 0.14, "r11": -0.39, "r51": -0.19, "r22": -0.11, "r41": 0.0}, "ions_parts_pm_per_V": {"r13": -1.83, "r33": -2.0, "r11": -0.21, "r51": -0.21, "r22": -0.08, "r41": 0.14}, "refractive_indices_for_light_polarised": {"across c": 2.107, "along c": 2.055}}, "structure": {"cell": {"a": 5.398, "c": 14.326}, "sites": [["Zn", "3a", 0, 0, 0], ["In", "3a", 0, 0, 0.2199], ["In", "3a", 0, 0, 0.7235], ["Sn", "3a", 0, 0, 0.5121], ["O", "9b", 0.012, 0.7118, 0.6112], ["O", "9b", 0.0198, 0.3137, 0.1135]], "relaxed_in": "r²SCAN", "starting_structure": "a calculated one from the Alexandria database"}, "ground_state": {"method": "r²SCAN", "program": "dft", "energy_above_hull_meV_per_atom": 40, "magnetic_order": "none"}, "notes_on_the_results": {"notes": ["The electrons' response keeps r²SCAN's own gap, which is about 1.9 eV on its k-mesh, though a mesh can miss the band edges. The cell is clamped, as above its acoustic resonances, so the part that a piezoelectric strain adds is left out.", "The product n³r is largest for about the same light and field as r."]}, "run_times": {"this_property": ["r²SCAN DFPT Raman tensors and χ⁽²⁾ with their ground state (10 atoms, 5×5×5 k-mesh, 6×6×6 k-mesh for the density and further k-points of its own for the field's response): 2.1 min on 16 vCPUs (AMD EPYC).", "r²SCAN DFPT Γ-point phonons, permittivity and Born charges with their ground state (10 atoms, 5×5×5 k-mesh, further k-points of its own for the field's response): 35 s on 16 vCPUs (AMD EPYC).", "Together these used 43 vCPU-minutes."]}}